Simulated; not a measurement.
{"formula": "CeUN2H", "space_group": "P4/nmm", "property": "magnetic ground state among collinear orders", "method": {"name": "r²SCAN", "program": "dft", "known_error": "On compounds of Ce, Yb and the actinides in our tests, it told rightly whether a magnet has a net moment or is an antiferromagnet in 29 of 41, and gave moments to 30 of 43 that have no magnetic order. Its competing phases and elements may have used any of our builds. Put on one zero, their energies agreed within 0.13 meV per atom in nine of ten, but about one magnetic run in fifty ended in another state."}, "notes": ["The moments are spins alone, and a site's is that within a sphere whose radius is about 0.4 of its atom's shortest bond.", "A label such as N1 counts that element's sites, in the structure's order.", "The values with spin–orbit coupling rest on a further run, with no atom moved and the spins started along c. All the others leave it out. A small change in Ce's spin doesn't show that the coupling matters little.", "The polarisation is averaged over about 0.1 eV.", "r²SCAN leaves the 4f electron of trivalent Ce at the Fermi level, which can make an insulator a metal. A partly filled 4f shell has several states in r²SCAN, and a calculation can end in one that is up to 0.1 eV per atom above the lowest.", "A partly filled 5f shell has several states in r²SCAN, and a calculation can end in one that is up to 0.1 eV per atom above the lowest, with another gap and another ranking of the magnetic orders. In our tests, r²SCAN's volumes for metals with moments on uranium ran from 4% too small to 7% too large. In our tests against measurement, r²SCAN bound U₂N₃ too strongly, by 0.12 to 0.15 eV per atom, though it had UN's formation energy right.", "The moments on uranium are the spins alone, without the orbital moment, which opposes the spin and is usually as large or larger. The real moments on uranium, and their order, may be quite different, and in many such metals they vanish.", "DFT can miss strong correlation in the 5f bands of uranium, so the real states at the Fermi level may be quite different.", "r²SCAN can give a metal moments that are too large, or that the real one lacks, and can choose the wrong order.", "The moment on Ce is the spin alone, without the orbital moment, which opposes the spin and is usually larger."], "caution": "Some of these results are doubtful; see the notes after them.", "structure": {"origin_choice": 2, "cell": {"a": 3.485, "c": 11.278}, "sites": [["Ce", "2c", 0.25, 0.25, 0.1443], ["U", "2c", 0.25, 0.25, 0.6103], ["N", "2c", 0.25, 0.25, 0.3857], ["N", "2c", 0.25, 0.25, 0.7956], ["H", "2a", 0.75, 0.25, 0]], "relaxed_in": "r²SCAN", "starting_structure": "a calculated one from the Alexandria database"}, "values": {"magnetic_order": "ferromagnetic", "kind_of_order_is_decided_in_this_method": false, "net_moment_μB_per_formula_unit": 2.77, "magnetisation_T": 0.47, "site_moments_μB": {"Ce": 0.76, "U": 1.31, "N1": -0.13, "N2": -0.07}, "spin_polarisation_at_fermi_level_percent": 87, "with_spin_orbit": {"sizes_of_spin_moments_μB": {"Ce": 0.74, "U": 1.17}, "net_spin_moment_μB_per_formula_unit": 2.58}, "without_it_on_the_same_k_points": {"sizes_of_spin_moments_μB": {"Ce": 0.76, "U": 1.32}, "net_spin_moment_μB_per_formula_unit": 2.8}, "list_of_orders_from_another_structure_or_filling": [{"order": "parallel spins", "energy_meV_per_magnetic_atom": 0}, {"order": "spins opposed in none of the U–U pairs at 3.49 Å, none at 4.88 Å, none at 4.98 Å, all of the Ce–Ce pairs at 4.07 Å, none of the Ce–U pairs at 3.69 Å and none at 5.26 Å", "energy_meV_per_magnetic_atom": 1.0}, {"order": "spins opposed in 1/3 of the U–U pairs at 3.49 Å, none at 4.88 Å, none at 4.98 Å, all of the Ce–Ce pairs at 4.07 Å, none of the Ce–U pairs at 3.69 Å and all at 5.26 Å", "energy_meV_per_magnetic_atom": 4.5}, {"order": "spins opposed in half of the U–U pairs at 3.49 Å, all at 4.88 Å, all at 4.98 Å, half of the Ce–Ce pairs at 4.07 Å, half of the Ce–U pairs at 3.69 Å and none at 5.26 Å", "energy_meV_per_magnetic_atom": 7.1}, {"order": "Ce opposed to U (spins opposed in none of the U–U pairs at 3.49 Å, none at 4.88 Å, none at 4.98 Å, none of the Ce–Ce pairs at 4.07 Å, all of the Ce–U pairs at 3.69 Å and all at 5.26 Å)", "energy_meV_per_magnetic_atom": 10.1}]}, "ground_state": {"method": "r²SCAN", "program": "dft", "energy_above_hull_meV_per_atom": 7}, "notes_on_the_results": {"notes": ["By their coarse meshes of k-points, the list's energies can be several meV off.", "The runs in the list of orders had another structure, spin state or filling of the orbitals than the ground state, so their energies don't measure the coupling of its spins.", "The magnetic order is undecided, since the lowest states are too close to rank with confidence. One of them has opposed spins and no net moment, and the values are for another. The pairs of U spins that N bridges at over 140° are U–N–U at 4.93 Å (178°).", "This is the lowest state found from 31 collinear starts. The list's distances and energies, per Ce or U atom, are from rougher runs with fewer k-points, on one structure close to the final one. With the two compared states relaxed and with the full k-points, the best other state (spins opposed in half of the U–U pairs at 3.49 Å, all at 4.88 Å, all at 4.98 Å, half of Ce–Ce at 4.07 Å, half of Ce–U at 3.69 Å and all at 5.26 Å) lies 2.3 meV per Ce or U atom higher. The list leaves out further states, from +5.6 up.", "Parallel spins gain 36 meV per Ce or U atom on leaving the crystal's symmetry, under which the electrons share a degenerate level's orbitals equally. That comes from filling some of those orbitals rather than others, together with the distortion, and mostly from the filling if the atoms hardly move.", "Spin–orbit coupling, which the search of orders leaves out, splits an f shell's levels by itself, so the real crystal may gain nothing by distorting.", "A distortion to a lower symmetry strains the crystal by up to 1.0%, which is averaged out in the structure that is given. Before that averaging, U has 6 N (1 at 2.09 and 5 at 2.44 to 2.53 Å)."]}}